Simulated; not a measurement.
{"formula": "Sc3ZrBi2", "space_group": "P-4m2", "property": "relaxed structure and formation energy", "method": {"name": "r²SCAN", "program": "dft", "known_error": "On compounds other than oxides and halides in our tests, it missed measured formation enthalpies by 0.06 eV per atom and volumes by 1.6% on average. Its competing phases and elements may have used any of our builds. Put on one zero, their energies agreed within 0.13 meV per atom in nine of ten, but about one magnetic run in fifty ended in another state."}, "notes": ["A learned potential took the relaxation's first steps, and DFT finished it. No distortion of lower symmetry was looked for, except any that an order of spins or orbitals brings, so the crystal may be unstable against one.", "The values with spin–orbit coupling rest on a further run, with no atom moved and the spins started along c. All the others leave it out. In our tests on four compounds of Pb, formation energies lay 0.12 eV per atom below measured enthalpies on average without the coupling, and 0.03 below with it.", "The hull is built from a list of measured and predicted phases of these elements, in the same method. Most of those were relaxed by a learned potential and then loosely by DFT, which in a few left the potential's cell as it was.", "In our tests the cohesive energies of 22 transition metals missed by 0.4 eV per atom on average, and a compound carries its elements' errors in proportion.", "Without spin–orbit coupling, which lowers free atoms of Tl, Pb, Bi and Po, the cohesive energy is too high.", "The states at the Fermi level are averaged over about 0.1 eV.", "A label such as Sc1 counts that element's sites, in the structure's order.", "Our list of phases has no other structure of this formula, so none was compared.", "r²SCAN can give a metal moments that are too large, or that the real one lacks, and can choose the wrong order."], "caution": "Some of these results are doubtful; see the notes after them.", "values": {"formation_energy_eV_per_atom": -0.606, "energy_above_hull_meV_per_atom": 20, "cohesive_energy_eV_per_atom": 4.33, "band_gap_eV": 0.0, "states_at_fermi_level_per_eV_per_atom": 0.81, "unenhanced_sommerfeld_coefficient_mJ_per_K2_per_mol_of_atoms": 1.92, "density_g_per_cm3": 7.28, "volume_Å3_per_atom": 24.5, "magnetic_order": "antiferromagnetic", "kind_of_order_is_decided_in_this_method": false, "net_moment_μB_per_formula_unit": 0.0, "formation_energy_with_spin_orbit_eV_per_atom": -0.573, "band_gap_with_spin_orbit_eV": 0.0, "states_at_fermi_level_with_spin_orbit_per_eV_per_atom": 0.82, "dimensions_of_bonding": 3, "is_polar": false, "nearest_neighbours_Å": {"Sc–Bi": 3.0, "Sc–Zr": 3.03}, "neighbours": {"Sc1": "4 Zr at 3.03 Å, 4 Bi at 3.12 Å and 4 Sc at 3.46 Å [cuboctahedron]", "Sc2": "5 Bi (1 at 3.00 and 4 at 3.07 Å), 2 Sc at 3.46 Å and 2 Zr at 3.46 Å", "Zr": "8 Sc (4 at 3.03 and 4 at 3.46 Å) and 4 Bi at 3.12 Å [cuboctahedron]", "Bi": "7 Sc (1 at 3.00, 4 at 3.07 and 2 at 3.12 Å) and 2 Zr at 3.12 Å"}, "lowest_mixture_of_other_formulas": [{"formula": "Sc5Bi3", "space_group": "Pnma", "share_of_atoms": 0.667, "formation_energy_eV_per_atom": -0.711, "structure_is_from": "the Materials Project"}, {"formula": "ScZr2Bi", "space_group": "Cmcm", "share_of_atoms": 0.333, "formation_energy_eV_per_atom": -0.455, "structure_is_from": "Alexandria"}], "energy_above_that_mixture_meV_per_atom": 20}, "structure": {"cell": {"a": 4.291, "c": 7.983}, "sites": [["Sc", "1a", 0, 0, 0], ["Sc", "2g", 0, 0.5, 0.3402], ["Zr", "1b", 0.5, 0.5, 0], ["Bi", "2g", 0, 0.5, 0.7159]], "relaxed_in": "r²SCAN", "before_relaxation": {"source": "a calculated one from the Alexandria database", "space_group": "P-4m2", "cell": {"a": 4.327, "c": 7.931}, "sites": [["Sc", "1a", 0, 0, 0], ["Sc", "2g", 0, 0.5, 0.3318], ["Zr", "1b", 0.5, 0.5, 0], ["Bi", "2g", 0, 0.5, 0.7137]]}}, "notes_on_the_results": {"notes": ["The formation energy is relative to hcp Sc (ferromagnetic in r²SCAN, unlike the real metal; the moments lower that metal by about 40 meV per Sc atom), ω-Zr (lower in r²SCAN than its usual form) and rhombohedral Bi.", "The magnetic order is undecided, since the lowest states are too close to rank with confidence."]}, "run_times": {"relaxation_and_ground_state": ["The learned potential PET-MAD, first guess at the structure, which DFT may not use (6 atoms): 13 s on 4 vCPUs (AMD EPYC).", "r²SCAN single point, 15 runs: from 7 s (6 atoms, 192 k-points, light settings) to 55 s (12 atoms, 128 k-points, spin-polarised, light settings) on 4 vCPUs (AMD EPYC), summing to 7.8 min.", "r²SCAN single point, 6 runs (spin-polarised): from 22 s (12 atoms, 288 k-points) to 38 s (12 atoms, 128 k-points, light settings) on 16 vCPUs (AMD EPYC), summing to 3.0 min.", "r²SCAN relaxation, 2 runs (6 atoms, 294 k-points, 5 steps): 19 to 20 s each on 4 vCPUs (AMD EPYC).", "r²SCAN relaxation, 5 runs (spin-polarised): from 36 s (6 atoms, 576 k-points, 5 steps) to 66 s (12 atoms, 288 k-points, 3 steps) on 16 vCPUs (AMD EPYC), summing to 4.4 min.", "r²SCAN single point with band energies (12 atoms, 288 k-points, bands at 102 k-points, spin-polarised): 53 s on 16 vCPUs (AMD EPYC).", "r²SCAN single point with density of states (12 atoms, 98 k-points, 784-point k-mesh for the density of states, spin-polarised): 28 s on 16 vCPUs (AMD EPYC).", "r²SCAN+SOC single point with density of states (12 atoms, 98 k-points, 784-point k-mesh for the density of states): 84 s on 16 vCPUs (AMD EPYC).", "Together these used 3.3 vCPU-hours."]}}